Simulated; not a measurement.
{"formula": "Cs2TlFeF6", "space_group": "Fm-3m", "property": "magnetocrystalline anisotropy and orbital moments", "method": {"name": "r²SCAN with spin–orbit coupling, in the projected form, by second variation", "program": "dft", "known_error": "On insulators with first-row d³ or high-spin d⁵ ions in our tests, it missed the measured anisotropy by up to 0.35 meV per magnetic atom. On eight of those in the DFT code, second variation missed by up to 0.13 meV, which was half of that crystal's measured value, and gave the wrong sign for one with a tiny anisotropy. r²SCAN has no unique form for spins that can tilt. On 60 random magnets with small cells, in the DFT code but with older PAW data and coarser k-meshes, the spin–orbit part in its multicollinear form, which we trust less, differed from the projected form's by a median of 21%, and had the other sign for 6. In the projected form, second variation came within 10% of self-consistent runs for 56 of the 58 of those that had both."}, "notes": ["In the calculated order, spins are opposed in half of the Fe–Fe pairs at 6.52 Å and in all at 9.23 Å. The real crystal's pattern can be another.", "The anisotropy is for 0 K, and includes the dipolar energy. We haven't tested the orbital moments against measurements.", "The remaining notes are on the crystal's structure and ground state.", "In our tests on five chlorides and bromides, the gap in r²SCAN with a U was up to 1.5 eV too narrow. We have tested no fluoride, whose gap may be several eV too narrow.", "r²SCAN+U can choose the wrong magnetic order, or give one to a crystal that really has none."], "caution": "Some of these results are doubtful; see the notes after them.", "structure": {"cell": {"a": 9.226}, "sites": [["Cs", "8c", 0.25, 0.25, 0.25], ["Tl", "4a", 0, 0, 0], ["Fe", "4b", 0.5, 0.5, 0.5], ["F", "24e", 0.2889, 0, 0]], "relaxed_in": "r²SCAN+U (U = 2.5 eV on Fe)", "starting_structure": "a calculated one from the Materials Project"}, "values": {"anisotropy_constant_MJ_per_m3": -0.029, "anisotropy_energy_meV_per_magnetic_atom": -0.036, "easy_plane_at_right_angles_to": "[1 1 −1]", "direction_is_clear_of_the_known_error": false, "orbital_moments_μB": {"spins along [1 1 −1]": {"Fe": 0.013}, "spins along [1 −1 0]": {"Fe": 0.013}}}, "ground_state": {"method": "r²SCAN+U", "program": "dft", "energy_above_hull_meV_per_atom": 0, "magnetic_order": "antiferromagnetic"}, "notes_on_the_results": {"notes": ["Spin–orbit coupling is added to the collinear state by second variation. In r²SCAN the spin moments within atomic spheres are Fe ±4.02, F ±0.10 μB. This calculation leaves out the U, so its moments and gap differ from the ground state's. Without spin–orbit coupling, and on a rough k-mesh, the gap is about 2.2 eV.", "The spins come out lying in the plane at right angles to [1 1 −1]. Along [1 1 −1] they cost 0.0355 meV per magnetic atom more, so K = −0.0290 MJ/m³. K is less than semilocal functionals usually miss by in an insulator, so which direction is easier isn't settled. The order has less symmetry than the crystal, and this is for the domain whose spins are reversed by the shortest step along [110] and kept by that along [011].", "In meV per magnetic atom, the energy along [1 −1 0] less that along [1 1 −1] is made of +0.0000 from spin–orbit coupling in second variation and −0.0356 from the dipolar fields between the atoms (without a sample's shape). Half the change in each element's spin–orbit energy is Cs +0.0000, Tl +0.0001, Fe +0.0006, F −0.0003. That splits what two elements cause together equally between them, and would add up to the first part if second order were exact. Here the shares add up to +0.0004, which is far from it, so they are at best a rough guide to which element causes the anisotropy.", "Orbital moments are means over a site's atoms, projected on orthogonalised (Löwdin) atomic orbitals, in second variation, and positive where parallel to the atom's spin.", "The dipolar part is summed over the spin density of the run without spin–orbit coupling. It leaves out each atom's field on itself, taking an atom to be all the points that lie nearest to it.", "In its projected form, r²SCAN sees the spin density only along the direction that is being tested, so a tilt of the spins away from that direction has no exchange field.", "By the DFT code's own check, second variation's spin–orbit part may be off even in sign, through terms of higher order in the coupling or too coarse a k-mesh.", "The finest k-mesh has 288 points, with a smearing of 0.05 eV. The directions are compared by their free energies at that smearing. The PAW data and the cutoff, of 627 eV, are the defaults of the DFT code."]}, "run_times": {"this_property": ["r²SCAN single point (20 atoms, 36 k-points, spin-polarised): 20 s on 4 vCPUs (Intel Xeon).", "NumPy and SciPy, dipolar sum over the spin density: 17 s on 4 vCPUs (Intel Xeon).", "r²SCAN single point with force-theorem magnetic anisotropy, continued from the converged state, 2 runs (20 atoms, 36 k-points, spin-polarised): 97 s and 4.0 min (288-point k-mesh for the non-self-consistent bands) on 4 vCPUs (Intel Xeon).", "Together these used 25 vCPU-minutes."]}}